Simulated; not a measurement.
{"formula": "C6H9BBr3P", "space_group": "P2_1/c", "property": "relaxed structure and formation energy", "method": {"name": "r²SCAN+rVV10", "program": "dft", "known_error": "On molecular and organic crystals with hydrogen in our tests, none with a Hubbard U, it put 14 formation energies 0.1 eV per atom below their measured enthalpies, and made volumes 5% too small, on average. Its competing phases and elements may have used any of our builds. Put on one zero, their energies agreed within 0.13 meV per atom in nine of ten, but about one magnetic run in fifty ended in another state."}, "notes": ["The hull is built from a list of measured and predicted phases of these elements, in the same method. Most of those were relaxed by a learned potential and then loosely by DFT, which in a few left the potential's cell as it was.", "The formation energy leaves out zero-point energy, which matters with so much hydrogen.", "The cohesive energy is relative to free atoms, and not to free molecules.", "An organic compound can lie far above the hull and still keep, since its bonds change only over high barriers.", "The groups are judged by their atoms' distances, and leave out bonds to metals.", "A label such as C1 counts that element's sites, in the structure's order.", "Our list of phases has no other structure of this formula, so none was compared.", "In a crystal of molecules, the gap in r²SCAN+rVV10 was typically 35 to 45% narrower than by G₀W₀ in our tests."], "structure": {"cell": {"a": 6.698, "b": 11.14, "c": 15.69, "beta": 111.39}, "sites": [["C", "4e", 0.0079, 0.2144, 0.1278], ["C", "4e", 0.0362, 0.2284, 0.5587], ["C", "4e", 0.3855, 0.1083, 0.0725], ["C", "4e", 0.4492, 0.0735, 0.6568], ["C", "4e", 0.4557, 0.1335, 0.5846], ["C", "4e", 0.456, 0.5961, 0.3467], ["H", "4e", 0.0781, 0.6627, 0.9826], ["H", "4e", 0.1216, 0.1489, 0.1694], ["H", "4e", 0.1311, 0.7322, 0.3545], ["H", "4e", 0.3189, 0.0314, 0.0286], ["H", "4e", 0.3288, 0.0922, 0.686], ["H", "4e", 0.3873, 0.5084, 0.3236], ["H", "4e", 0.3897, 0.6717, 0.3017], ["H", "4e", 0.4241, 0.614, 0.945], ["H", "4e", 0.435, 0.5034, 0.8118], ["B", "4e", 0.1932, 0.2394, 0.3978], ["P", "4e", 0.2681, 0.2493, 0.5296], ["Br", "4e", 0.0176, 0.6285, 0.66], ["Br", "4e", 0.0616, 0.0758, 0.3596], ["Br", "4e", 0.4683, 0.2409, 0.8741]], "relaxed_in": "r²SCAN+rVV10", "before_relaxation": {"source": "a measured one from the Crystallography Open Database", "space_group": "P2_1/c", "cell": {"a": 6.954, "b": 11.336, "c": 15.801, "beta": 112.96}, "sites": [["C", "4e", 0.0072, 0.2055, 0.1161], ["C", "4e", 0.0409, 0.2311, 0.553], ["C", "4e", 0.3866, 0.1117, 0.0715], ["C", "4e", 0.4369, 0.0725, 0.6548], ["C", "4e", 0.4505, 0.1341, 0.5865], ["C", "4e", 0.4535, 0.5996, 0.3492], ["H", "4e", 0.062, 0.667, 0.983], ["H", "4e", 0.106, 0.144, 0.152], ["H", "4e", 0.119, 0.707, 0.374], ["H", "4e", 0.321, 0.049, 0.029], ["H", "4e", 0.324, 0.086, 0.674], ["H", "4e", 0.383, 0.521, 0.332], ["H", "4e", 0.39, 0.665, 0.311], ["H", "4e", 0.439, 0.623, 0.937], ["H", "4e", 0.467, 0.511, 0.818], ["B", "4e", 0.198, 0.2364, 0.396], ["P", "4e", 0.2691, 0.2482, 0.528], ["Br", "4e", 0.0114, 0.6369, 0.6651], ["Br", "4e", 0.0764, 0.0754, 0.3573], ["Br", "4e", 0.4638, 0.2411, 0.8761]]}}, "values": {"formation_energy_eV_per_atom": -0.114, "energy_above_hull_meV_per_atom": 176, "cohesive_energy_eV_per_atom": 4.19, "band_gap_eV": 4.09, "gap_is_direct": true, "least_direct_gap_eV": 4.09, "density_g_per_cm3": 2.21, "volume_Å3_per_atom": 13.63, "magnetic_order": "none", "covalent_groups_of_non_metals_per_formula_unit": {"C6H9BBr3P": 1}, "dimensions_of_bonding": 0, "is_polar": false, "nearest_neighbours_Å": {"C–H": 1.08, "C–P": 1.79, "B–P": 1.95, "B–Br": 2.01}, "neighbours": {"C1, C4 and C6": "2 H at 1.08 to 1.09 Å (117 to 118° apart) and 1 C at 1.33 Å", "C2, C3 and C5": "1 H at 1.09 Å, 1 C at 1.33 Å and 1 P at 1.79 Å (C–C–P 123°)", "H1, H2, H3, H4, H5, H6, H7, H8 and H9": "1 C at 1.08 to 1.09 Å", "B": "1 P at 1.95 Å and 3 Br (1 at 2.01 and 2 at 2.02 Å)", "P": "3 C at 1.79 Å and 1 B at 1.95 Å", "Br1, Br2 and Br3": "1 B at 2.01 to 2.02 Å"}, "lowest_mixture_of_other_formulas": [{"formula": "C4H12PBr", "space_group": "P6_3mc", "share_of_atoms": 0.675, "formation_energy_eV_per_atom": -0.288}, {"formula": "BBr3", "space_group": "P6_3/m", "share_of_atoms": 0.15, "formation_energy_eV_per_atom": -0.555, "structure_is_from": "the Materials Project"}, {"formula": "C", "share_of_atoms": 0.15}, {"formula": "BP", "space_group": "F-43m", "share_of_atoms": 0.025, "formation_energy_eV_per_atom": -0.495, "structure_is_from": "the Materials Project"}], "energy_above_that_mixture_meV_per_atom": 176}, "measured": ["Measured at 143 K: a = 6.954 Å, b = 11.336 Å, c = 15.801 Å and β = 112.96° (Monkowius et al., Dalton Transactions, 2003; COD 7012440). The relaxed volume is 5.0% smaller. In the measured cell, the relaxed fractional coordinates put every atom but H within 0.21 Å of its measured place, and every H within 0.46 Å. A measured place of H is often rough, above all where it was found with X-rays, which hardly see H and put it too near the atom that it is bonded to.", "Measured: volume 14.34 Å³/atom (143 K, diffraction)."], "notes_on_the_results": {"notes": ["DFT reaches this structure both by itself and after a learned potential has taken the relaxation's first steps. No distortion of lower symmetry was looked for, except any that an order of spins or orbitals brings, so the crystal may be unstable against one.", "The strongest bonds, judged by their lengths, form separate C₆H₉BPBr₃ groups, and the shortest contact between those is H–H at 2.28 Å. Between atoms other than H it is C–C at 3.51 Å.", "The formation energy is relative to graphite, H₂ molecules, α-rhombohedral B, black P (measured enthalpies usually start from red P or else from white P, which lies higher) and solid Br₂.", "The relaxed crystal is itself among the listed phases, and the Materials Project or the COD lists a sample in its space group.", "No moments survive from a start with parallel spins.", "The band gap is direct, at a point near k = (0.5, 0.38, 0). The valence bands are as high at Γ, to within 0.01 eV. Here k is in the reciprocal axes of the conventional cell."]}, "run_times": {"relaxation_and_ground_state": ["The learned potential PET-MAD, first guess at the structure, which DFT may not use (80 atoms): 23 s on 4 vCPUs (Intel Xeon).", "r²SCAN+rVV10 single point, 2 runs (80 atoms, 8 k-points, spin-polarised): 16 to 19 s each on 16 vCPUs (AMD EPYC).", "r²SCAN+rVV10 relaxation, 4 runs (80 atoms): from 19 s (6 k-points, 6 steps) to 32 s (8 k-points, 12 steps) on 16 vCPUs (AMD EPYC), summing to 94 s.", "r²SCAN+rVV10 single point with band energies, 3 runs (80 atoms, 8 k-points): from 17 s (bands at 16 k-points) to 46 s (bands at 37 k-points) on 16 vCPUs, summing to 84 s.", "Together these used 58 vCPU-minutes."]}}